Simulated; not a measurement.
{"formula": "WMnPt6", "space_group": "P4/mmm", "property": "orbital make-up of the electronic states", "method": {"name": "r²SCAN, with Löwdin's projections of the states", "program": "our DFT code", "known_error": "In our tests on 61 crystals, our DFT code and VASP agreed within 0.05 eV on a centre and 1 point on a share nine times in ten, but another choice of orbitals often changes a share by 10 to 60% of itself, and typically moves a centre by 0.1 eV, or by 0.3 for an early metal's d and 0.7 for a metal's p."}, "notes": ["Our DFT code projects the states on free atoms' orbitals, made orthogonal by Löwdin's method, and our own script averages over energy, so counts and shares are approximate.", "A shell's centre is the mean energy of the middle 80% of its filled states, over all its element's atoms, and its marks are the means around their 10% and 90% points. Its count includes its share of the bonds, so a formally empty shell has one too.", "Energies are from the Fermi level, and states are counted down to −12 eV, or −17 for W 5d. A shell may have gaps between its marks, so its centre is a mean and needn't be a level. Weight in a distant band can pull a mark far out, and the centre too.", "Densities of states are of both spins, and are converged to about 5%, except beside narrow peaks and in dips. Those at the Fermi level are averaged over about 0.1 eV, so beside a steep edge they take in its tail.", "The rest of the states lies in shells that aren't named, such as most elements' outer s, or in no orbital, as between the atoms. Most metals' empty p shells aren't projected on, so their neighbours' counts and shares take in part of that weight.", "These states are calculated without spin–orbit coupling, which would split Pt 5d and W 5d.", "The remaining notes are on the crystal's structure and ground state.", "r²SCAN can give a metal moments that are too large, or that the real one lacks, and can choose the wrong order."], "values": {"filled_shells": {"W 5d": {"electrons_per_atom": 4.8, "centre_eV": -4.24, "lower_mark_eV": -7.1, "upper_mark_eV": -1.0}, "Mn 3d": {"electrons_per_atom": 5.4, "centre_eV": -3.21, "lower_mark_eV": -5.4, "upper_mark_eV": -1.4}, "Pt 5d": {"electrons_per_atom": 9.0, "centre_eV": -3.97, "lower_mark_eV": -6.6, "upper_mark_eV": -1.3}}, "states_at_the_fermi_level_per_eV_per_atom": 0.51, "mean_states_per_eV_per_atom_in_ranges_from_the_fermi_level": {"−1.5 to 0 eV": 0.69, "−0.3 to 0 eV": 0.42, "0 to 0.3 eV": 0.51, "0 to 1.5 eV": 0.78}, "shares_at_the_fermi_level_percent": {"Pt 5d": 60, "W 5d": 34, "Mn 3d": 1, "the rest": 5}, "states_at_the_fermi_level_per_eV_per_atom_of_its_element": {"W 5d": 1.38, "Mn 3d": 0.036, "Pt 5d": 0.41}}, "structure": {"cell": {"a": 3.936, "c": 7.84}, "sites": [["W", "1a", 0, 0, 0], ["Mn", "1b", 0, 0, 0.5], ["Pt", "1c", 0.5, 0.5, 0], ["Pt", "1d", 0.5, 0.5, 0.5], ["Pt", "4i", 0, 0.5, 0.2433]], "relaxed_in": "r²SCAN", "starting_structure": "a calculated one, made by putting other elements into a structure from the Materials Project or the Crystallography Open Database and relaxing it with the learned potential PET-OMat"}, "ground_state": {"method": "r²SCAN", "program": "our DFT code", "energy_above_hull_meV_per_atom": 11, "magnetic_order": "antiferromagnetic"}, "notes_on_the_results": {"notes": ["Within 1.5 eV of the Fermi level the density of states, per eV and atom and averaged over about 0.1 eV, is highest (1.20) at +0.95 eV. Within 1.5 eV of the Fermi level it is lowest (0.38) at −0.15 eV."]}, "run_times": {"this_property": ["Our DFT code, r²SCAN single point with density of states (16 atoms, 225 k-points, 1,700-point k-mesh for the density of states, spin-polarised): 88 s on 16 vCPUs (AMD EPYC)."]}}